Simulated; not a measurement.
{"formula": "TiNb14Pt", "space_group": "Cmmm", "property": "magnetic ground state among collinear orders", "method": {"name": "r²SCAN", "program": "dft", "known_error": "On metals with no moment on V to Ni or in an f shell in our tests, it told rightly whether a magnet has a net moment or is an antiferromagnet in 4 of 7, gave moments to 7 of 18 that have no magnetic order, and made weak magnets' moments several times too large. Its competing phases and elements may have used any of our builds. Put on one zero, their energies agreed within 0.13 meV per atom in nine of ten, but about one magnetic run in fifty ended in another state."}, "notes": ["The moments are spins alone, and a site's is that within a sphere whose radius is about 0.4 of its atom's shortest bond.", "A label such as Nb3 counts that element's sites, in the structure's order.", "The values with spin–orbit coupling rest on a further run, with no atom moved and the spins started along c. All the others leave it out.", "r²SCAN can give a metal moments that are too large, or that the real one lacks, and can choose the wrong order."], "caution": "Some of these results are doubtful; see the notes after them.", "structure": {"cell": {"a": 6.588, "b": 9.397, "c": 9.143}, "sites": [["Ti", "2a", 0, 0, 0], ["Nb", "2c", 0.5, 0, 0.5], ["Nb", "2d", 0, 0, 0.5], ["Nb", "4e", 0.25, 0.25, 0], ["Nb", "4f", 0.25, 0.25, 0.5], ["Nb", "8n", 0, 0.2484, 0.2442], ["Nb", "8o", 0.2476, 0, 0.2497], ["Pt", "2b", 0.5, 0, 0]], "relaxed_in": "r²SCAN", "starting_structure": "a calculated one from the Alexandria database"}, "values": {"magnetic_order": "ferromagnetic", "kind_of_order_is_decided_in_this_method": false, "net_moment_μB_per_formula_unit": 1.41, "magnetisation_T": 0.058, "site_moments_μB": {"Ti": 0.56, "Nb3": 0.09, "Nb4": 0.04, "Nb6": 0.05}, "spin_polarisation_at_fermi_level_percent": -6, "with_spin_orbit": {"sizes_of_spin_moments_μB": {"Ti": 0.62}, "net_spin_moment_μB_per_formula_unit": 1.67}, "without_it_on_the_same_k_points": {"sizes_of_spin_moments_μB": {"Ti": 0.63}, "net_spin_moment_μB_per_formula_unit": 1.7}, "list_of_orders": [{"order": "spins opposed in none of the Ti–Ti pairs at 5.74 Å and all at 9.14 Å", "energy_meV_per_magnetic_atom": -0.8}, {"order": "parallel spins", "energy_meV_per_magnetic_atom": 0}, {"order": "spins opposed in 3/4 of the Ti–Ti pairs at 5.74 Å and all at 9.14 Å (0.4 μB on Ti)", "energy_meV_per_magnetic_atom": 5.0}, {"order": "spins opposed in half of the Ti–Ti pairs at 5.74 Å and none at 9.14 Å", "energy_meV_per_magnetic_atom": 6.4}, {"order": "spins opposed in all of the Ti–Ti pairs at 5.74 Å and all at 9.14 Å (0.2 μB on Ti)", "energy_meV_per_magnetic_atom": 8.4}]}, "ground_state": {"method": "r²SCAN", "program": "dft", "energy_above_hull_meV_per_atom": 39}, "notes_on_the_results": {"notes": ["By their coarse meshes of k-points, the list's energies can be several meV off.", "The polarisation is averaged over about 0.1 eV, and is negative since it favours the minority spin.", "The magnetic order is undecided, since the lowest states are too close to rank with confidence. One of them has opposed spins and no net moment, and the values are for another.", "This is the lowest state found from eight collinear starts. The list's distances and energies, per Ti, are from rougher runs with fewer k-points, on the structure relaxed from parallel spins. With the full k-points, and relaxed only where that promised a gain, the best other state lies 3.1 meV per Ti higher. The list leaves out further states, from +9.6 up."]}}